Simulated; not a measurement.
{"material": "amorphous Hf₂Pr₂O₇ on GaN", "family": "amorphous insulators on GaN and silicon carbide", "design": {"channel": "GaN", "host": "Pr", "guest": "Hf", "share": 0.5, "nitrogen": 0}, "what": "one cell of amorphous Hf₂Pr₂O₇", "formula": "Hf18Pr18O63", "method": "Quenched from the melt with the learned potential PET-MAD, which also gave the vibrations, and relaxed with its cell in r²SCAN (our DFT code). The gap with vibrations is from one snapshot, so its difference from the gap at rest is noisy. A gap is at Γ. It passes over one filled level for every 20 anions, and up to as many empty ones that are spread over fewer than ten atoms. The optical permittivity is from r²SCAN in VASP.", "check_against_measurements": {"summary": "Barriers for holes were compared with 18 photoemission values from three groups, mostly of simple oxides on GaN. A change of insulator within one group's values was 0.63 eV off, against 1.03 eV for predicting no change, but among the metal oxides alone it was hardly better than predicting no change. Barriers for electrons failed the same check (1.6 eV off, no better than no change), and oxynitrides, the interface's own dipole and the other properties are unchecked.", "properties": {"barrier for holes": {"bar": "missed, with an error in a change of 0.63 eV, where 0.5 was allowed and predicting no change gives 1.03", "least_change_taken_as_resolved": "0.65 eV"}}, "failed": {"barrier for electrons": "an error in a change of 1.63 eV, against a bar of 0.50 and 1.60 for predicting no change"}}, "known_limit": "Against 12 measured cases on GaN and SiC, ten of this method's conduction edges were within about 0.8 eV, as often high as low. MgO's was about 3 eV too low, and that of an oxide of Al and Ti 1.5 eV too high. So a change in the barrier for electrons between insulators was no better than predicting none. Where our DFT code holds a lanthanide's 4f shell in the core, it uses pslibrary's PAW files with an added f projector. That projector was set by agreement with VASP, so a repeat in VASP isn't wholly independent.", "caveats": ["The learned potential treated Pr as La. DFT has Pr with its 4f shell in the core, so the edges leave out any 4f levels.", "By our own rule, a cell is partly crystallised if its cations' strongest Bragg peak is over half a perfect crystal's. Glassy ones have 0.15 to 0.4 of it, and some lie between.", "The hybrid's gaps of these glasses can miss those of real films by about 2 eV either way. Silica's is 9.9 eV against a measured 8.9 (Afanas'ev and Stesmans, 2000), and MgO's barriers on GaN are 2.3 eV for holes and 0.1 for electrons, against a measured 1.2 and 2.8 (Supardan and colleagues, 2019)."], "quench_ps": 14.1, "partly_crystallised": false, "density_g_cm3": 7.332, "optical_permittivity_zz": 3.908, "gap_ev": {"r2scan": 4.297, "hse06": 5.301, "dielectric_dependent_pbe0": 6.094, "dielectric_dependent_pbe0_with_vibrations": 5.666}, "cations": {"Hf": {"anions_around": 5.611, "median_bond_angstrom": 2.06}, "Pr": {"anions_around": 6.833, "median_bond_angstrom": 2.462}}, "largest_force_left_ev_angstrom": 0.053, "structure_from_learned_potential": {"lattice_angstrom": [[11.49, 0.0, 0.0], [0.0, 11.49, 0.0], [0.0, 0.0, 11.49]], "sites_fractional": [["O", 0.531, 0.4642, 0.8723], ["Hf", 0.7884, 0.5226, 0.3545], ["Hf", 0.4194, 0.5957, 0.8314], ["Hf", 0.9959, 0.2471, 0.0559], ["O", 0.9541, 0.424, 0.9892], ["O", 0.0426, 0.7953, 0.4693], ["O", 0.4957, 0.7589, 0.7899], ["Hf", 0.8692, 0.8273, 0.4461], ["Hf", 0.7463, 0.1714, 0.6743], ["Pr", 0.3831, 0.2829, 0.1437], ["O", 0.1556, 0.291, 0.993], ["O", 0.4103, 0.2461, 0.9487], ["Hf", 0.0302, 0.1997, 0.6265], ["Pr", 0.3678, 0.9166, 0.1409], ["O", 0.8626, 0.7852, 0.6199], ["O", 0.1234, 0.6032, 0.2384], ["O", 0.4722, 0.2648, 0.3673], ["O", 0.3979, 0.8402, 0.4486], ["Pr", 0.2173, 0.7525, 0.3747], ["O", 0.3859, 0.1409, 0.7575], ["Pr", 0.5385, 0.9574, 0.8433], ["Hf", 0.4138, 0.7744, 0.616], ["O", 0.7092, 0.1287, 0.2314], ["O", 0.5845, 0.3619, 0.1169], ["O", 0.9027, 0.0708, 0.6592], ["Pr", 0.5281, 0.0217, 0.452], ["O", 0.2696, 0.0995, 0.1375], ["Pr", 0.2253, 0.1237, 0.9175], ["O", 0.6581, 0.1563, 0.5312], ["Hf", 0.726, 0.3041, 0.1859], ["O", 0.0165, 0.1181, 0.1818], ["O", 0.1866, 0.9341, 0.2798], ["Pr", 0.5738, 0.747, 0.3589], ["O", 0.7363, 0.5166, 0.5266], ["O", 0.1251, 0.5729, 0.0161], ["O", 0.1996, 0.7982, 0.0739], ["O", 0.748, 0.3335, 0.358], ["Hf", 0.4533, 0.3135, 0.7968], ["O", 0.6903, 0.5952, 0.991], ["O", 0.7253, 0.9369, 0.4301], ["O", 0.0351, 0.3636, 0.2028], ["O", 0.3787, 0.7069, 0.2308], ["Pr", 0.84, 0.1206, 0.3936], ["O", 0.4701, 0.9564, 0.6401], ["O", 0.6482, 0.7822, 0.1451], ["O", 0.817, 0.2538, 0.0483], ["Hf", 0.1499, 0.1022, 0.2833], ["O", 0.8013, 0.6977, 0.3585], ["O", 0.8196, 0.9233, 0.0662], ["Hf", 0.9914, 0.5297, 0.1284], ["O", 0.1392, 0.3239, 0.5504], ["O", 0.0141, 0.1014, 0.9523], ["Pr", 0.0771, 0.7594, 0.6633], ["O", 0.9598, 0.476, 0.4094], ["O", 0.9281, 0.9422, 0.3207], ["O", 0.1495, 0.0965, 0.7042], ["O", 0.0018, 0.3084, 0.7539], ["O", 0.8172, 0.4727, 0.184], ["O", 0.2551, 0.6973, 0.5582], ["Hf", 0.3057, 0.0352, 0.6502], ["O", 0.2544, 0.4441, 0.4097], ["O", 0.3119, 0.1024, 0.4879], ["O", 0.4422, 0.5938, 0.6537], ["O", 0.2689, 0.8728, 0.708], ["O", 0.3211, 0.4303, 0.7986], ["Pr", 0.913, 0.461, 0.6189], ["Pr", 0.6017, 0.3677, 0.5049], ["Pr", 0.0093, 0.8912, 0.1446], ["Pr", 0.7004, 0.689, 0.7013], ["O", 0.0743, 0.8491, 0.8626], ["Hf", 0.6686, 0.9714, 0.1573], ["Pr", 0.7412, 0.4159, 0.9112], ["O", 0.5821, 0.7549, 0.5536], ["Hf", 0.2578, 0.6227, 0.1211], ["O", 0.7506, 0.8133, 0.8658], ["Hf", 0.7689, 0.744, 0.0248], ["O", 0.2499, 0.654, 0.8018], ["Hf", 0.2373, 0.801, 0.8981], ["O", 0.6118, 0.5452, 0.3177], ["O", 0.9204, 0.6949, 0.0954], ["Hf", 0.0954, 0.3708, 0.371], ["O", 0.5546, 0.0013, 0.0408], ["O", 0.3535, 0.4773, 0.1263], ["O", 0.3377, 0.9405, 0.9334], ["O", 0.5323, 0.9426, 0.2681], ["O", 0.0403, 0.1835, 0.4144], ["O", 0.0727, 0.5597, 0.6801], ["Pr", 0.8952, 0.9731, 0.8453], ["O", 0.4145, 0.3338, 0.5995], ["O", 0.8073, 0.5308, 0.7722], ["O", 0.2323, 0.2554, 0.3042], ["Pr", 0.5392, 0.5669, 0.1236], ["Pr", 0.2616, 0.505, 0.6071], ["Hf", 0.3288, 0.2765, 0.4559], ["O", 0.7107, 0.0599, 0.8013], ["O", 0.8612, 0.2673, 0.5719], ["O", 0.3791, 0.676, 0.9877], ["O", 0.6362, 0.2976, 0.7375], ["Pr", 0.118, 0.4515, 0.8625]]}, "structure_after_r2scan": {"lattice_angstrom": [[11.079, 0.133, 0.037], [0.133, 11.48, 0.059], [0.037, 0.059, 12.034]], "sites_fractional": [["O", 0.5292, 0.4581, 0.8667], ["Hf", 0.7828, 0.5173, 0.3607], ["Hf", 0.417, 0.5947, 0.8307], ["Hf", 0.9934, 0.2497, 0.0422], ["O", 0.9451, 0.4334, 0.9913], ["O", 0.0536, 0.8122, 0.4735], ["O", 0.4997, 0.7512, 0.7853], ["Hf", 0.8729, 0.8237, 0.4496], ["Hf", 0.7498, 0.1586, 0.6801], ["Pr", 0.3544, 0.3027, 0.1258], ["O", 0.162, 0.3053, 0.9976], ["O", 0.4087, 0.2561, 0.9436], ["Hf", 0.0355, 0.2007, 0.6593], ["Pr", 0.3716, 0.9209, 0.1279], ["O", 0.8679, 0.7736, 0.6139], ["O", 0.1097, 0.6632, 0.2288], ["O", 0.4833, 0.2346, 0.3982], ["O", 0.4082, 0.8417, 0.4515], ["Pr", 0.2289, 0.7629, 0.3771], ["O", 0.4105, 0.1323, 0.7672], ["Pr", 0.5444, 0.9484, 0.8443], ["Hf", 0.4244, 0.7666, 0.612], ["O", 0.7164, 0.129, 0.2277], ["O", 0.5653, 0.3636, 0.1357], ["O", 0.9151, 0.0678, 0.6872], ["Pr", 0.5204, 0.0269, 0.4485], ["O", 0.2702, 0.1044, 0.1226], ["Pr", 0.2385, 0.1338, 0.9157], ["O", 0.667, 0.1387, 0.5398], ["Hf", 0.7193, 0.3067, 0.189], ["O", 0.0146, 0.1161, 0.1513], ["O", 0.1927, 0.9347, 0.2684], ["Pr", 0.5855, 0.7607, 0.3596], ["O", 0.7321, 0.505, 0.5225], ["O", 0.1236, 0.5741, 0.0233], ["O", 0.19, 0.817, 0.0556], ["O", 0.7416, 0.3275, 0.3575], ["Hf", 0.4538, 0.3116, 0.7929], ["O", 0.6811, 0.5943, 0.9939], ["O", 0.7185, 0.9256, 0.4334], ["O", 0.0539, 0.3805, 0.2016], ["O", 0.3775, 0.7253, 0.221], ["Pr", 0.8319, 0.1192, 0.3929], ["O", 0.4846, 0.946, 0.6416], ["O", 0.6445, 0.784, 0.1475], ["O", 0.8061, 0.2667, 0.0476], ["Hf", 0.1463, 0.1017, 0.256], ["O", 0.8139, 0.6927, 0.3636], ["O", 0.8246, 0.9193, 0.065], ["Hf", 0.9838, 0.528, 0.1246], ["O", 0.1306, 0.2921, 0.5432], ["O", 0.0121, 0.1297, 0.9279], ["Pr", 0.0844, 0.7567, 0.6588], ["O", 0.9594, 0.4697, 0.414], ["O", 0.924, 0.942, 0.3238], ["O", 0.1691, 0.1059, 0.7278], ["O", 0.0032, 0.3246, 0.762], ["O", 0.8134, 0.469, 0.1936], ["O", 0.2642, 0.6918, 0.5543], ["Hf", 0.3208, 0.0305, 0.6641], ["O", 0.2497, 0.4286, 0.4181], ["O", 0.3138, 0.0919, 0.5102], ["O", 0.4425, 0.586, 0.6641], ["O", 0.2708, 0.8677, 0.7071], ["O", 0.3107, 0.426, 0.7927], ["Pr", 0.9128, 0.4553, 0.6144], ["Pr", 0.6067, 0.3456, 0.5192], ["Pr", 0.0061, 0.855, 0.1666], ["Pr", 0.7062, 0.6913, 0.7046], ["O", 0.0651, 0.8462, 0.8452], ["Hf", 0.6703, 0.9756, 0.1552], ["Pr", 0.7375, 0.4197, 0.907], ["O", 0.5892, 0.7313, 0.5512], ["Hf", 0.2498, 0.6475, 0.1166], ["O", 0.7387, 0.8173, 0.8679], ["Hf", 0.7559, 0.746, 0.0214], ["O", 0.2398, 0.6534, 0.8064], ["Hf", 0.2346, 0.8077, 0.8892], ["O", 0.6082, 0.5624, 0.3171], ["O", 0.907, 0.6895, 0.0896], ["Hf", 0.0883, 0.3568, 0.3665], ["O", 0.5583, 0.9987, 0.0377], ["O", 0.3425, 0.4984, 0.1367], ["O", 0.3401, 0.9446, 0.9232], ["O", 0.5315, 0.9526, 0.2646], ["O", 0.0254, 0.1899, 0.3671], ["O", 0.0764, 0.5546, 0.6746], ["Pr", 0.8969, 0.9751, 0.8668], ["O", 0.4083, 0.3268, 0.6023], ["O", 0.8091, 0.5285, 0.7673], ["O", 0.2454, 0.2382, 0.3063], ["Pr", 0.5357, 0.5739, 0.1373], ["Pr", 0.2654, 0.4975, 0.6035], ["Hf", 0.3233, 0.2621, 0.4626], ["O", 0.7094, 0.0615, 0.81], ["O", 0.8672, 0.2575, 0.5817], ["O", 0.3746, 0.6834, 0.9812], ["O", 0.6413, 0.2965, 0.73], ["Pr", 0.1127, 0.4702, 0.8629]]}, "run_times": ["r²SCAN and HSE06 on the channel's crystal in our DFT code (4 atoms): 11 s on 16 vCPUs (Intel Xeon).", "melt, quench and vibrations of the glass with PET-MAD, 6 runs (99 atoms): 1,685 to 2,152 s each on 4 vCPUs (AMD EPYC).", "r²SCAN relaxation of the glass in our DFT code, 6 runs (99 atoms): 180 to 931 s each on 16 vCPUs (AMD EPYC, Intel Xeon).", "levels of the glass in our DFT code, once with HSE06 and twice with dielectric-dependent PBE0, 6 runs (99 atoms): 366 to 1,686 s each on 16 vCPUs (AMD EPYC, Intel Xeon).", "melt and quench of the insulator on the channel with PET-MAD, 10 runs (276 atoms): 1,252 to 3,711 s each on 16 vCPUs (AMD EPYC).", "r²SCAN relaxation of the stack in our DFT code, 10 runs (366 atoms): 561 to 1,647 s each on 16 vCPUs (AMD EPYC, Intel Xeon)."]}